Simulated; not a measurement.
{"material": "amorphous Sb₂₆Ge₂₀S₄₉Se₅", "nominal_atomic_percent": {"Ge": 20.0, "S": 49.0, "Sb": 26.0, "Se": 5.0}, "how_its_cells_were_made": "A learned potential (a NEP) cooled 6 melts of about 100 atoms (starting temperature 1200 K) at 0.7 K/ps, under 0.3 GPa, and another, PET-MAD, annealed them. VASP, in r²SCAN+rVV10 without spin, then relaxed each glass's atoms and volume at 0 K. The melts were cooled under a load, which was chosen to bring six trial glasses near their measured densities. So fast a quench leaves more disorder than a real glass has, and the composition may really crystallise or unmix.", "cell": "Number 6 of 6. One cell's values scatter about the glass's.", "atoms_in_the_cell": {"Ge": 20, "S": 49, "Sb": 26, "Se": 5}, "structure": {"method": "A learned potential's quench, last relaxed in r²SCAN+rVV10 by our DFT code.", "cubic_cell_side_angstrom": 13.995, "positions_angstrom": {"Ge": [[9.58, 11.19, 7.19], [2.68, 1.49, 7.36], [2.72, 4.61, 5.61], [10.93, 6.02, 0.77], [5.55, 0.22, 2.79], [11.91, 12.24, 1.93], [12.14, 13.4, 12.61], [1.85, 3.84, 13.8], [11.46, 1.87, 10.22], [10.28, 7.93, 7.37], [9.55, 2.82, 8.86], [12.06, 8.83, 2.43], [8.47, 6.35, 8.01], [2.24, 6.37, 11.13], [5.12, 3.32, 0.5], [1.24, 12.08, 7.99], [13.85, 10.58, 13.83], [6.61, 2.48, 10.46], [3.07, 9.51, 6.13], [0.39, 3.65, 10.79]], "S": [[3.75, 2.66, 5.39], [4.53, 1.62, 10.77], [6.26, 2.23, 2.34], [9.75, 12.95, 5.85], [5.15, 8.86, 5.77], [2.3, 10.62, 4.35], [1.29, 2.28, 12.32], [6.97, 7.89, 8.79], [12.11, 7.23, 6.15], [4.01, 5.73, 7.03], [11.2, 13.7, 10.47], [10.69, 7.16, 2.84], [7.86, 11.52, 8.56], [11.39, 3.76, 5.37], [13.49, 2.27, 9.28], [3.01, 5.64, 13.1], [5.14, 10.31, 12.73], [2.05, 4.7, 9.66], [0.56, 4.44, 6.28], [5.34, 5.43, 1.78], [6.28, 4.63, 9.94], [7.83, 2.34, 12.23], [6.58, 13.62, 4.66], [2.42, 5.67, 3.68], [3.77, 7.87, 10.52], [0.2, 11.98, 1.51], [3.37, 13.83, 3.0], [11.68, 5.47, 9.5], [0.27, 2.71, 3.33], [13.33, 11.42, 11.88], [12.09, 9.21, 0.23], [0.34, 7.53, 11.18], [11.45, 10.61, 3.6], [13.94, 4.75, 0.59], [9.19, 9.34, 6.01], [2.98, 2.83, 1.36], [1.5, 7.99, 6.54], [5.9, 10.16, 2.42], [9.65, 0.84, 0.6], [6.23, 12.85, 1.11], [3.34, 10.91, 7.84], [4.75, 0.36, 7.42], [7.68, 1.51, 8.74], [3.39, 13.09, 12.91], [0.09, 8.32, 3.21], [8.58, 6.22, 0.23], [1.59, 13.72, 6.07], [10.77, 3.87, 1.78], [2.01, 13.49, 9.67]], "Sb": [[5.39, 3.69, 7.45], [9.65, 12.5, 13.79], [8.77, 10.87, 10.73], [13.45, 7.11, 8.7], [12.58, 5.35, 11.86], [7.87, 13.5, 11.69], [7.81, 8.9, 1.09], [4.45, 13.34, 9.61], [11.37, 9.02, 9.58], [5.9, 7.93, 13.1], [9.36, 2.63, 6.2], [8.54, 12.3, 3.8], [13.1, 2.0, 5.37], [4.91, 8.12, 3.41], [12.59, 2.58, 0.85], [0.02, 5.15, 3.87], [9.47, 0.97, 3.01], [7.98, 8.13, 11.02], [7.64, 5.2, 2.31], [7.56, 4.88, 5.94], [8.88, 5.01, 10.25], [5.48, 0.49, 13.13], [3.99, 11.56, 0.81], [2.88, 10.0, 11.55], [13.56, 9.27, 5.47], [3.65, 12.6, 5.2]], "Se": [[11.22, 3.07, 12.32], [1.89, 9.28, 13.85], [11.78, 11.1, 8.08], [7.51, 7.59, 3.45], [11.99, 0.33, 3.35]]}}, "density": {"method": "The volume that VASP's r²SCAN+rVV10 gave after the learned potential's quench.", "known_error": "It was about 4% under the measured density in 32 chalcogenide glasses and films.", "g_per_cm3": 3.99}, "thermal_conductivity": {"method": "Calculated by the harmonic theory of Allen and Feldman, in r²SCAN+rVV10 without spin, by our plane-wave PAW DFT code. That relaxed the cell's atoms again at its volume, to 0.003 eV/Å, and found its force constants by perturbation theory, at 300 eV and Γ. They were interpolated to 4×4×4 wavevectors, with the long-ranged forces of the Born charges. A mode's diffusivity sums its couplings to the others by the heat flux, and we gave that sum's delta function a Gaussian's standard deviation of 0.5 meV, which is four spacings of the lower half of the modes. The modes have Bose–Einstein statistics, and the structure is frozen at every temperature. Anharmonicity, the long free paths of sound waves, any electrons' heat and a film's interfaces are left out.", "known_error": "It usually reads low, and it failed its check on changes. For about 35 chalcogenide glasses and films at room temperature, it gave a median of about 0.75 of the measured value, and 0.6 to 1.15 for eight in ten. Most bulk selenides read about 0.7, as did Ge₂Sb₂Te₅, the best-measured film, while one laboratory's films and two Te-rich glasses mostly read high. It followed the changes among bulk Ge–Ga–Se glasses, but among like tellurides it did worse than assuming none. Other temperatures are unchecked, and many such glasses soften or crystallise below 600 K.", "at_300_k_w_per_m_k": 0.197, "along_x_y_and_z_at_300_k_w_per_m_k": [0.189, 0.215, 0.187], "by_temperature_w_per_m_k": {"100 K": 0.167, "150 K": 0.183, "200 K": 0.19, "250 K": 0.195, "300 K": 0.197, "400 K": 0.2, "500 K": 0.201, "600 K": 0.202}}, "dielectric_response": {"method": "Perturbation theory in r²SCAN+rVV10 by our DFT code, on one shifted k-point, with the ions' part from the harmonic modes at Γ. One soft mode can dominate that part in a cell.", "known_error": "These weren't checked against measurements, and defect levels in a quenched cell's gap can inflate them. In 99 chalcogenide cells the electronic constant was a median 6% above that of a method in VASP, and the static one 9%. In this cell, the program warned that the k-points may be too few for this response.", "electronic_dielectric_constant": 8.95, "static_dielectric_constant": 32.0, "mean_born_charges_e": {"Ge": 2.36, "S": -2.02, "Sb": 2.31, "Se": -1.68}}, "run_times": ["r²SCAN+rVV10 relaxation, perturbation theory with a field and Allen–Feldman sums in our DFT code (100 atoms): 715 s on 16 vCPUs (AMD EPYC)."]}